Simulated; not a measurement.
{"formula": "CaLaRh5As2", "space_group": "P4/mmm", "property": "electric field gradients and quadrupole couplings", "method": {"name": "r²SCAN", "program": "dft", "known_error": "In our tests on 74 crystals, 83 quadrupole couplings of various elements lay typically 10% from the measured ones, and within 25% four times in five, though small ones can be far off."}, "notes": ["The gradients are for atoms at rest. Vzz is the tensor's principal value of largest size. A coupling is the size of eQVzz/h, for the isotope's tabulated quadrupole moment Q (Stone, IAEA, INDC(NDS)-0833, 2021). A site's number counts its element's sites in the structure's order."], "caution": "Some of these results are doubtful; see the notes after them.", "values": {"sites": {"Ca": {"Vzz_1e21_V_per_m2": -3.29, "asymmetry": 0.0, "isotope": "43Ca", "quadrupole_coupling_size_MHz": 3.25, "highest_NQR_line_MHz": 0.696}, "La": {"Vzz_1e21_V_per_m2": -5.99, "asymmetry": 0.0, "isotope": "139La", "quadrupole_coupling_size_MHz": 29.9, "highest_NQR_line_MHz": 6.4}, "Rh1": {"Vzz_1e21_V_per_m2": -10.2, "asymmetry": 0.0}, "Rh2": {"Vzz_1e21_V_per_m2": 2.79, "asymmetry": 0.59}, "As": {"Vzz_1e21_V_per_m2": 13.8, "asymmetry": 0.0, "Vzz_axis": "along c", "isotope": "75As", "quadrupole_coupling_size_MHz": 104, "highest_NQR_line_MHz": 51.8}}}, "structure": {"cell": {"a": 4.2, "c": 9.089}, "sites": [["Ca", "1a", 0, 0, 0], ["La", "1b", 0, 0, 0.5], ["Rh", "1d", 0.5, 0.5, 0.5], ["Rh", "4i", 0, 0.5, 0.2651], ["As", "2h", 0.5, 0.5, 0.1461]], "relaxed_in": "r²SCAN", "starting_structure": "a calculated one from the Alexandria database"}, "ground_state": {"method": "r²SCAN", "program": "dft", "energy_above_hull_meV_per_atom": 58, "magnetic_order": "none"}, "notes_on_the_results": {"notes": ["By Löwdin's projections, As's p orbital along the axis of Vzz holds 1.08 electrons, and the two across it 1.22 each on average. These counts move charge from anions to cations, so they compare only between sites with like neighbours, and to about 0.03 electron. In our tests an imbalance of under 0.2 electron followed the gradient poorly.", "At Ca, La, Rh1 and Rh2, a coarser mesh of k-points may change the gradient by up to a quarter, or by 0.04 × 10²¹ V/m² where it is small."]}, "run_times": {"this_property": ["r²SCAN single point with electric field gradients (9 atoms, 2,352 k-points): 16 s on 16 vCPUs (AMD EPYC).", "r²SCAN single point with electric field gradients (9 atoms, 1,152 k-points): 33 s on 4 vCPUs (AMD EPYC).", "r²SCAN single point (9 atoms, 576 k-points): 29 s on 4 vCPUs (AMD EPYC).", "Together these used 8.4 vCPU-minutes."]}}